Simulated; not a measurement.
{"formula": "Pd8SnBi2", "space_group": "C2/m", "property": "electric field gradients and quadrupole couplings", "method": {"name": "r²SCAN", "program": "our DFT code", "known_error": "In our tests on 74 crystals, 83 quadrupole couplings of various elements lay typically 10% from the measured ones, and within 25% four times in five, though small ones can be far off."}, "notes": ["The gradients are for atoms at rest. Vzz is the tensor's principal value of largest size. A coupling is the size of eQVzz/h, for the isotope's tabulated quadrupole moment Q (Stone, IAEA, INDC(NDS)-0833, 2021, and for Bi arXiv:2503.19488). A site's number counts its element's sites in the structure's order. The gradients are calculated with harder PAW data than usual, which can change the gradients at elements other than Bi by about a tenth.", "Spin–orbit coupling is left out, which can move the gradients at and beside Sn and Bi. In our tests it moved some heavy elements' by next to nothing, and Bi's in Bi₂Se₃ by over half."], "caution": "Some of these results are doubtful; see the notes after them.", "structure": {"cell": {"a": 15.134, "b": 4.183, "c": 6.35, "beta": 107.7}, "sites": [["Pd", "4i", 0.0826, 0, 0.446], ["Pd", "4i", 0.1708, 0, 0.9236], ["Pd", "4i", 0.3531, 0, 0.7996], ["Pd", "4i", 0.4663, 0, 0.2524], ["Sn", "2a", 0, 0, 0], ["Bi", "4i", 0.299, 0, 0.338]], "relaxed_in": "r²SCAN", "starting_structure": "a calculated one from the Alexandria database"}, "values": {"sites": {"Pd1": {"Vzz_1e21_V_per_m2": 3.07, "asymmetry": 0.28, "isotope": "105Pd", "quadrupole_coupling_size_MHz": 48.9, "highest_NQR_line_MHz": 14.5}, "Pd2": {"Vzz_1e21_V_per_m2": 2.82, "asymmetry": 0.78, "isotope": "105Pd", "quadrupole_coupling_size_MHz": 45.0, "highest_NQR_line_MHz": 12.3}, "Pd3": {"Vzz_1e21_V_per_m2": 3.6, "asymmetry": 0.99, "isotope": "105Pd", "quadrupole_coupling_size_MHz": 57.5, "highest_NQR_line_MHz": 15.2}, "Pd4": {"Vzz_1e21_V_per_m2": 4.49, "asymmetry": 0.66, "isotope": "105Pd", "quadrupole_coupling_size_MHz": 71.7, "highest_NQR_line_MHz": 20.1}, "Sn": {"Vzz_1e21_V_per_m2": -7.12, "asymmetry": 0.04}, "Bi": {"Vzz_1e21_V_per_m2": -17.9, "asymmetry": 0.23, "Vzz_axis": "towards a neighbouring Pd", "isotope": "209Bi", "quadrupole_coupling_size_MHz": 182, "highest_NQR_line_MHz": 30.2}}}, "ground_state": {"method": "r²SCAN", "program": "our DFT code", "energy_above_hull_meV_per_atom": 30, "magnetic_order": "none"}, "notes_on_the_results": {"notes": ["By Löwdin's projections, Bi's p orbital along the axis of Vzz holds 1.10 electrons, and the two across it 1.02 each on average. These counts move charge from anions to cations, so they compare only between sites with like neighbours, and to about 0.03 electron. In our tests an imbalance of under 0.2 electron followed the gradient poorly.", "The gradient at Pd1, Pd2, Pd3 and Pd4 is what is left of large parts that cancel. In our repeats of gradients over 0.3 × 10²¹ V/m² that passed our other checks, our DFT code's and VASP's sizes differed by over a quarter at 3 of 36 sites of Pd and 12 of 55 of Pt.", "At Pd1, Pd2, Pd3, Pd4 and Sn, a coarser mesh of k-points may change the gradient by up to a quarter, or by 0.04 × 10²¹ V/m² where it is small.", "Where the asymmetry is near 1, Vzz's sign and axis say little."]}, "run_times": {"this_property": ["Our DFT code, r²SCAN single point with electric field gradients, 2 runs (11 atoms, 800 eV cutoff): 36 s (450 k-points) and 85 s (1,080 k-points) on 16 vCPUs (AMD EPYC).", "Our DFT code, r²SCAN single point (11 atoms, 450 k-points): 23 s on 16 vCPUs (AMD EPYC).", "Together these used 38 vCPU-minutes."]}}